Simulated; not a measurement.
{"material": "amorphous Zr₁O₁.₇₁N₀.₁₉ on SiGe₃", "family": "amorphous insulators on silicon, germanium and other cubic channels", "design": {"channel": "SiGe3", "host": "Zr", "guest": null, "share": 0.1, "nitrogen": 0.1}, "what": "one periodic stack of amorphous Zr₁O₁.₇₁N₀.₁₉ and SiGe₃(001), with two interfaces", "formula": "Zr42Ge64N10O85Si24", "method": "A stack is periodic, with two abrupt interfaces on SiGe₃(001), and has no native oxide, interlayer, hydrogen or fixed charge. The insulator has just enough extra anions to take the electrons of the faces' cut bonds. The channel is an unstrained, ordered cell of eight atoms, and not a random alloy. The insulator was melted and quenched between the faces by the learned potential PET-MAD, with every mass set to 25 u, under restraints that keep the channel whole, its back bonds free of anions, the anions apart and the film unpolarised. Then r²SCAN relaxed it for up to about eight steps at one k-point, with the channel's inner planes held, and lined up the two sides by the potentials at their atoms. The insulator's edges are medians over 6 cells of the glass alone, which PET-MAD quenched and r²SCAN relaxed. They are from PBE0 with 1/ε∞ of exact exchange, in one snapshot of PET-MAD's zero-point and 300 K vibrations. The channel's edges are HSE06's at r²SCAN's lattice, with the valence edge raised as spin–orbit coupling raises r²SCAN's. The code is our DFT code, but for the channel's lattice and spin–orbit shift and the glass's ε∞, which are VASP's.", "check_against_measurements": {"summary": "This method failed its check, against internal photoemission from one group on 12 channels and photoemission from seven groups on silicon. Between channels, a change in the insulator's conduction edge over the channel's valence edge was 0.68 eV off (root mean square), where 0.5 was allowed and predicting no change gives 0.70. A change of insulator was 0.69 eV off for electrons, against 0.64, and 0.87 for holes, against 0.92. Without silica, both were about twice as far off as predicting no change. Against internal photoemission, the conduction edges of insulators other than silica lay 0.5 eV too low on silicon, on average, and 0.5 eV too high on germanium. Barriers for holes were 0.7 eV too high on average, and Al₂O₃'s and HfO₂'s on silicon 0.9 to 2.3 eV too high. Nine of the alloy channels weren't compared, SiGe among them. The channel's gap, which the barrier for electrons subtracts, is unchecked, as are the density, the permittivity and the bonds.", "properties": {}}, "caveats": ["The potential feels no long-range field, and it sets where the ions near the interface end up, and so the interface's dipole. Melting eight pairs again in r²SCAN moved their mean barriers by up to 0.7 eV, and the standard errors leave that out.", "A stack has a gap if r²SCAN gives it over 0.3 eV at its one k-point. The others are averaged in, and the mean is unsound if they are the majority.", "By our own rule, a cell is partly crystallised if its cations' strongest Bragg peak is over half a perfect crystal's. Glassy ones have 0.15 to 0.4 of it, and some lie between.", "The hybrid's gaps of these glasses can miss those of real films by about 2 eV either way. Silica's is 9.9 eV against a measured 8.9 (Afanas'ev and Stesmans, 2000)."], "this_stack": {"electron_barrier_ev": 1.719, "hole_barrier_ev": 2.202, "r2scan_gap_at_one_k_point_ev": 0.428}, "mean_of_all_stacks": {"electron_barrier_ev": 1.486, "hole_barrier_ev": 2.434, "percent_with_a_gap": 100.0}, "partly_crystallised": false, "strongest_bragg_peak_of_the_cations": 0.225, "mean_atom_of_the_channel_faces": {"bonds_to_insulator_anions": 1.938, "bonds_to_insulator_cations": 0.0, "bonds_along_the_face": 0.0, "share_with_under_four_bonds": 0.125}, "largest_force_left_ev_angstrom": 0.254, "quench_ps": 13.8, "structure_from_learned_potential": {"lattice_angstrom": [[11.229, 0.0, 0.0], [0.0, 11.229, 0.0], [0.0, 0.0, 30.812]], "sites_fractional": [["Ge", 0.0015, 0.9698, 0.4571], ["Ge", 0.2851, 0.2688, 0.4588], ["Ge", 0.0085, 0.5056, 0.4563], ["Ge", 0.242, 0.698, 0.4625], ["Ge", 0.525, 0.0124, 0.4392], ["Ge", 0.7332, 0.2196, 0.4471], ["Ge", 0.5088, 0.486, 0.4577], ["Ge", 0.783, 0.7584, 0.454], ["Ge", 0.3718, 0.1284, 0.4054], ["Ge", 0.3821, 0.606, 0.41], ["Ge", 0.8849, 0.1076, 0.4088], ["Ge", 0.8794, 0.6157, 0.4058], ["Si", 0.1324, 0.3718, 0.413], ["Si", 0.1453, 0.863, 0.4139], ["Si", 0.6285, 0.3742, 0.4071], ["Si", 0.6434, 0.8655, 0.4054], ["Si", 0.2469, 0.9962, 0.3657], ["Si", 0.2468, 0.4952, 0.3651], ["Si", 0.7539, 0.9971, 0.3625], ["Si", 0.7483, 0.4981, 0.3637], ["Ge", 0.0045, 0.2496, 0.3671], ["Ge", 0.0082, 0.7527, 0.366], ["Ge", 0.5015, 0.2542, 0.3629], ["Ge", 0.5, 0.7471, 0.366], ["Ge", 0.1264, 0.1236, 0.3189], ["Ge", 0.3736, 0.3764, 0.3189], ["Ge", 0.1264, 0.6236, 0.3189], ["Ge", 0.3736, 0.8764, 0.3189], ["Ge", 0.6264, 0.1236, 0.3189], ["Ge", 0.8736, 0.3764, 0.3189], ["Ge", 0.6264, 0.6236, 0.3189], ["Ge", 0.8736, 0.8764, 0.3189], ["Ge", 0.0014, 0.9986, 0.2723], ["Ge", 0.2486, 0.2514, 0.2723], ["Ge", 0.0014, 0.4986, 0.2723], ["Ge", 0.2486, 0.7514, 0.2723], ["Ge", 0.5014, 0.9986, 0.2723], ["Ge", 0.7486, 0.2514, 0.2723], ["Ge", 0.5014, 0.4986, 0.2723], ["Ge", 0.7486, 0.7514, 0.2723], ["Ge", 0.3736, 0.1236, 0.2268], ["Ge", 0.3736, 0.6236, 0.2268], ["Ge", 0.8736, 0.1236, 0.2268], ["Ge", 0.8736, 0.6236, 0.2268], ["Si", 0.1264, 0.3764, 0.2268], ["Si", 0.1264, 0.8764, 0.2268], ["Si", 0.6264, 0.3764, 0.2268], ["Si", 0.6264, 0.8764, 0.2268], ["Si", 0.2486, 0.9986, 0.1822], ["Si", 0.2486, 0.4986, 0.1822], ["Si", 0.7486, 0.9986, 0.1822], ["Si", 0.7486, 0.4986, 0.1822], ["Ge", 0.0014, 0.2514, 0.1822], ["Ge", 0.0014, 0.7514, 0.1822], ["Ge", 0.5014, 0.2514, 0.1822], ["Ge", 0.5014, 0.7514, 0.1822], ["Ge", 0.1264, 0.1236, 0.1367], ["Ge", 0.3736, 0.3764, 0.1367], ["Ge", 0.1264, 0.6236, 0.1367], ["Ge", 0.3736, 0.8764, 0.1367], ["Ge", 0.6264, 0.1236, 0.1367], ["Ge", 0.8736, 0.3764, 0.1367], ["Ge", 0.6264, 0.6236, 0.1367], ["Ge", 0.8736, 0.8764, 0.1367], ["Ge", 0.9938, 0.0055, 0.0905], ["Ge", 0.2447, 0.2629, 0.0894], ["Ge", 0.0011, 0.503, 0.0864], ["Ge", 0.2485, 0.7524, 0.0881], ["Ge", 0.5022, 0.0005, 0.0878], ["Ge", 0.7467, 0.2555, 0.0871], ["Ge", 0.4992, 0.5043, 0.0883], ["Ge", 0.7476, 0.7529, 0.0884], ["Ge", 0.3739, 0.1366, 0.0468], ["Ge", 0.3764, 0.6311, 0.0393], ["Ge", 0.8722, 0.129, 0.0406], ["Ge", 0.8719, 0.6298, 0.0405], ["Si", 0.1399, 0.3984, 0.0386], ["Si", 0.1234, 0.8873, 0.0477], ["Si", 0.6299, 0.3905, 0.0417], ["Si", 0.6295, 0.8792, 0.0405], ["Si", 0.2367, 0.0224, 0.0068], ["Si", 0.2834, 0.5066, 0.985], ["Si", 0.7621, 0.9879, 0.9953], ["Si", 0.7334, 0.5261, 0.9935], ["Ge", 0.0382, 0.2364, 0.0025], ["Ge", 0.9896, 0.7807, 0.999], ["Ge", 0.4749, 0.288, 0.0006], ["Ge", 0.5256, 0.7336, 0.9911], ["O", 0.5696, 0.9639, 0.7067], ["O", 0.2899, 0.0579, 0.8036], ["O", 0.3456, 0.1363, 0.6908], ["Zr", 0.3705, 0.9086, 0.9155], ["Zr", 0.8615, 0.6085, 0.5515], ["O", 0.768, 0.0004, 0.6239], ["O", 0.382, 0.8536, 0.6555], ["O", 0.8397, 0.5047, 0.8542], ["O", 0.6739, 0.36, 0.8089], ["N", 0.1473, 0.1234, 0.9816], ["O", 0.2462, 0.1774, 0.6152], ["Zr", 0.4237, 0.3271, 0.5434], ["O", 0.21, 0.5149, 0.646], ["O", 0.808, 0.2732, 0.492], ["Zr", 0.9435, 0.1314, 0.7341], ["Zr", 0.8122, 0.6327, 0.7068], ["Zr", 0.3445, 0.0237, 0.6388], ["O", 0.1544, 0.8256, 0.7712], ["Zr", 0.6551, 0.4614, 0.6017], ["O", 0.4954, 0.5022, 0.5594], ["O", 0.7559, 0.2241, 0.888], ["O", 0.4644, 0.4711, 0.7675], ["O", 0.0529, 0.4378, 0.7903], ["O", 0.9149, 0.7487, 0.6632], ["Zr", 0.1613, 0.0996, 0.555], ["O", 0.8181, 0.1715, 0.5745], ["Zr", 0.569, 0.6454, 0.5307], ["N", 0.8397, 0.1887, 0.7931], ["O", 0.4821, 0.7603, 0.9346], ["O", 0.2687, 0.6531, 0.5175], ["Zr", 0.8851, 0.1371, 0.8554], ["Zr", 0.0039, 0.833, 0.7228], ["O", 0.256, 0.2128, 0.513], ["O", 0.664, 0.807, 0.6527], ["Zr", 0.4642, 0.9669, 0.5407], ["Zr", 0.7259, 0.6362, 0.8658], ["O", 0.0419, 0.8382, 0.8597], ["Zr", 0.3996, 0.6296, 0.8849], ["O", 0.5691, 0.5472, 0.8711], ["O", 0.0375, 0.6325, 0.5786], ["O", 0.72, 0.7401, 0.8157], ["Zr", 0.9034, 0.3193, 0.5435], ["O", 0.507, 0.2389, 0.8485], ["O", 0.9726, 0.3127, 0.8566], ["Zr", 0.9235, 0.4154, 0.9075], ["O", 0.9529, 0.9566, 0.7772], ["O", 0.0987, 0.6394, 0.4521], ["Zr", 0.5403, 0.192, 0.6895], ["O", 0.2832, 0.2976, 0.8049], ["O", 0.3722, 0.3939, 0.9775], ["O", 0.6982, 0.5, 0.6668], ["O", 0.6038, 0.3165, 0.5629], ["O", 0.9258, 0.2229, 0.6653], ["O", 0.8022, 0.825, 0.7333], ["O", 0.3057, 0.9817, 0.5732], ["Zr", 0.2781, 0.1932, 0.751], ["O", 0.7925, 0.7495, 0.9058], ["O", 0.4761, 0.1477, 0.5475], ["O", 0.5261, 0.2362, 0.9498], ["Zr", 0.5181, 0.7963, 0.697], ["Zr", 0.5437, 0.4996, 0.7109], ["O", 0.1823, 0.6005, 0.8322], ["Zr", 0.3406, 0.1616, 0.854], ["O", 0.8897, 0.8667, 0.4739], ["Zr", 0.6441, 0.1518, 0.5863], ["O", 0.9303, 0.4912, 0.6792], ["O", 0.0054, 0.2893, 0.9471], ["N", 0.7352, 0.6757, 0.5004], ["Zr", 0.2752, 0.3384, 0.6487], ["O", 0.8242, 0.9634, 0.8565], ["Zr", 0.2761, 0.681, 0.6747], ["N", 0.9376, 0.9943, 0.6878], ["O", 0.8675, 0.8929, 0.9802], ["O", 0.6453, 0.0176, 0.7979], ["O", 0.2682, 0.5808, 0.9398], ["O", 0.8747, 0.7926, 0.5768], ["O", 0.1942, 0.3307, 0.7094], ["O", 0.2257, 0.723, 0.6091], ["Zr", 0.7501, 0.9539, 0.6875], ["O", 0.2117, 0.5888, 0.731], ["O", 0.7993, 0.4727, 0.9511], ["O", 0.0349, 0.2133, 0.5735], ["Zr", 0.8639, 0.382, 0.7982], ["Zr", 0.168, 0.419, 0.8438], ["Zr", 0.6507, 0.1914, 0.7809], ["Zr", 0.917, 0.8785, 0.9095], ["N", 0.9664, 0.4764, 0.5109], ["O", 0.6396, 0.3289, 0.7218], ["O", 0.9377, 0.3192, 0.7361], ["O", 0.0594, 0.9734, 0.5991], ["O", 0.32, 0.9389, 0.9759], ["N", 0.286, 0.7808, 0.8824], ["Zr", 0.7718, 0.8999, 0.7983], ["Zr", 0.2076, 0.5768, 0.5758], ["O", 0.6232, 0.1154, 0.4658], ["O", 0.1182, 0.1045, 0.752], ["N", 0.0379, 0.7631, 0.9439], ["O", 0.0646, 0.1033, 0.8465], ["O", 0.5211, 0.7983, 0.5585], ["O", 0.2497, 0.0413, 0.8955], ["Zr", 0.7027, 0.8315, 0.5899], ["O", 0.7327, 0.1245, 0.7181], ["O", 0.9555, 0.0568, 0.9169], ["O", 0.6302, 0.6172, 0.9769], ["O", 0.6746, 0.26, 0.6429], ["Zr", 0.0353, 0.7909, 0.617], ["Zr", 0.8059, 0.3517, 0.6874], ["Zr", 0.1205, 0.9699, 0.8103], ["O", 0.3706, 0.7561, 0.7323], ["O", 0.4455, 0.6108, 0.6704], ["Zr", 0.6098, 0.1417, 0.9086], ["O", 0.4401, 0.9338, 0.479], ["O", 0.5087, 0.0865, 0.6311], ["O", 0.8002, 0.4923, 0.7492], ["Zr", 0.1271, 0.6967, 0.8918], ["O", 0.9766, 0.6543, 0.7381], ["O", 0.0738, 0.0315, 0.5026], ["Zr", 0.1117, 0.1472, 0.9153], ["Zr", 0.9298, 0.0939, 0.6214], ["O", 0.4474, 0.3511, 0.6673], ["O", 0.3509, 0.4624, 0.8622], ["O", 0.2871, 0.4005, 0.5801], ["Zr", 0.502, 0.4186, 0.8269], ["O", 0.218, 0.272, 0.8852], ["O", 0.6942, 0.0327, 0.9518], ["O", 0.641, 0.9835, 0.556], ["O", 0.4176, 0.6741, 0.8222], ["O", 0.6259, 0.6586, 0.7235], ["Zr", 0.2761, 0.6905, 0.7837], ["O", 0.478, 0.0313, 0.8853], ["N", 0.4041, 0.3683, 0.4779], ["N", 0.824, 0.4416, 0.5817], ["Zr", 0.0618, 0.4787, 0.7257], ["N", 0.6873, 0.6356, 0.5812], ["O", 0.134, 0.8088, 0.6772], ["O", 0.4774, 0.1932, 0.7533], ["O", 0.0672, 0.5091, 0.8957]]}, "structure_after_r2scan": {"lattice_angstrom": [[11.229, 0.0, 0.0], [0.0, 11.229, 0.0], [0.0, 0.0, 30.812]], "sites_fractional": [["Ge", 0.9973, 0.9716, 0.4604], ["Ge", 0.2825, 0.2713, 0.4622], ["Ge", 0.0026, 0.5068, 0.4611], ["Ge", 0.241, 0.6965, 0.4677], ["Ge", 0.5227, 0.0172, 0.4424], ["Ge", 0.7267, 0.2248, 0.4503], ["Ge", 0.5071, 0.4866, 0.4626], ["Ge", 0.7773, 0.7618, 0.4585], ["Ge", 0.3682, 0.1301, 0.4072], ["Ge", 0.3842, 0.6077, 0.4115], ["Ge", 0.8805, 0.1119, 0.4112], ["Ge", 0.8738, 0.6184, 0.4088], ["Si", 0.1276, 0.3729, 0.4154], ["Si", 0.14, 0.8648, 0.4151], ["Si", 0.622, 0.3775, 0.4082], ["Si", 0.641, 0.8692, 0.4081], ["Si", 0.2458, 0.9955, 0.3664], ["Si", 0.2457, 0.4967, 0.3674], ["Si", 0.754, 0.9975, 0.3642], ["Si", 0.7474, 0.4976, 0.3647], ["Ge", 0.0035, 0.2496, 0.3678], ["Ge", 0.0057, 0.7508, 0.3676], ["Ge", 0.5001, 0.254, 0.364], ["Ge", 0.5009, 0.7489, 0.3668], ["Ge", 0.1264, 0.1236, 0.3189], ["Ge", 0.3736, 0.3764, 0.3189], ["Ge", 0.1264, 0.6236, 0.3189], ["Ge", 0.3736, 0.8764, 0.3189], ["Ge", 0.6264, 0.1236, 0.3189], ["Ge", 0.8736, 0.3764, 0.3189], ["Ge", 0.6264, 0.6236, 0.3189], ["Ge", 0.8736, 0.8764, 0.3189], ["Ge", 0.0014, 0.9986, 0.2723], ["Ge", 0.2486, 0.2514, 0.2723], ["Ge", 0.0014, 0.4986, 0.2723], ["Ge", 0.2486, 0.7514, 0.2723], ["Ge", 0.5014, 0.9986, 0.2723], ["Ge", 0.7486, 0.2514, 0.2723], ["Ge", 0.5014, 0.4986, 0.2723], ["Ge", 0.7486, 0.7514, 0.2723], ["Ge", 0.3736, 0.1236, 0.2268], ["Ge", 0.3736, 0.6236, 0.2268], ["Ge", 0.8736, 0.1236, 0.2268], ["Ge", 0.8736, 0.6236, 0.2268], ["Si", 0.1264, 0.3764, 0.2268], ["Si", 0.1264, 0.8764, 0.2268], ["Si", 0.6264, 0.3764, 0.2268], ["Si", 0.6264, 0.8764, 0.2268], ["Si", 0.2486, 0.9986, 0.1822], ["Si", 0.2486, 0.4986, 0.1822], ["Si", 0.7486, 0.9986, 0.1822], ["Si", 0.7486, 0.4986, 0.1822], ["Ge", 0.0014, 0.2514, 0.1822], ["Ge", 0.0014, 0.7514, 0.1822], ["Ge", 0.5014, 0.2514, 0.1822], ["Ge", 0.5014, 0.7514, 0.1822], ["Ge", 0.1264, 0.1236, 0.1367], ["Ge", 0.3736, 0.3764, 0.1367], ["Ge", 0.1264, 0.6236, 0.1367], ["Ge", 0.3736, 0.8764, 0.1367], ["Ge", 0.6264, 0.1236, 0.1367], ["Ge", 0.8736, 0.3764, 0.1367], ["Ge", 0.6264, 0.6236, 0.1367], ["Ge", 0.8736, 0.8764, 0.1367], ["Ge", 0.9906, 0.0063, 0.0913], ["Ge", 0.2468, 0.259, 0.0895], ["Ge", 0.9998, 0.502, 0.0872], ["Ge", 0.2459, 0.7529, 0.0897], ["Ge", 0.4995, 0.0009, 0.0887], ["Ge", 0.7465, 0.2536, 0.0886], ["Ge", 0.4979, 0.5034, 0.0897], ["Ge", 0.7459, 0.753, 0.0888], ["Ge", 0.3705, 0.1293, 0.0449], ["Ge", 0.3698, 0.6272, 0.0425], ["Ge", 0.8648, 0.1246, 0.0406], ["Ge", 0.8687, 0.6272, 0.0413], ["Si", 0.1329, 0.3878, 0.0396], ["Si", 0.1179, 0.8842, 0.0494], ["Si", 0.6263, 0.3844, 0.044], ["Si", 0.6228, 0.8783, 0.0413], ["Si", 0.2279, 0.0146, 0.0066], ["Si", 0.2775, 0.4939, 0.9922], ["Si", 0.7537, 0.9836, 0.9951], ["Si", 0.7254, 0.521, 0.9972], ["Ge", 0.0318, 0.225, 0.0035], ["Ge", 0.9815, 0.7817, 0.0014], ["Ge", 0.4787, 0.28, 0.0011], ["Ge", 0.5164, 0.7298, 0.9955], ["O", 0.5971, 0.9184, 0.742], ["O", 0.297, 0.0835, 0.8029], ["O", 0.3447, 0.1747, 0.69], ["Zr", 0.352, 0.8983, 0.9146], ["Zr", 0.8529, 0.6147, 0.557], ["O", 0.7551, 0.0074, 0.6286], ["O", 0.3662, 0.8814, 0.671], ["O", 0.8254, 0.4952, 0.8581], ["O", 0.6487, 0.3782, 0.8128], ["N", 0.1353, 0.1108, 0.9812], ["O", 0.2394, 0.1872, 0.6176], ["Zr", 0.4134, 0.3294, 0.5483], ["O", 0.2094, 0.5291, 0.6514], ["O", 0.7981, 0.2836, 0.4951], ["Zr", 0.9426, 0.143, 0.7338], ["Zr", 0.8055, 0.6415, 0.7112], ["Zr", 0.3421, 0.0406, 0.643], ["O", 0.1425, 0.8345, 0.7801], ["Zr", 0.645, 0.4608, 0.6054], ["O", 0.4875, 0.5047, 0.5643], ["O", 0.7612, 0.2164, 0.8876], ["O", 0.4441, 0.4579, 0.763], ["O", 0.0397, 0.4363, 0.7943], ["O", 0.8922, 0.7615, 0.6694], ["Zr", 0.1539, 0.1031, 0.5588], ["O", 0.8077, 0.1752, 0.5765], ["Zr", 0.5609, 0.6488, 0.5359], ["N", 0.8224, 0.202, 0.7906], ["O", 0.463, 0.7526, 0.9402], ["O", 0.2647, 0.6604, 0.5237], ["Zr", 0.8686, 0.1133, 0.8484], ["Zr", 0.9911, 0.8409, 0.7312], ["O", 0.2509, 0.2151, 0.5166], ["O", 0.6344, 0.8298, 0.6592], ["Zr", 0.4531, 0.9673, 0.5449], ["Zr", 0.705, 0.625, 0.8696], ["O", 0.9954, 0.7735, 0.8634], ["Zr", 0.3838, 0.6117, 0.8957], ["O", 0.5525, 0.5406, 0.881], ["O", 0.0277, 0.6403, 0.5862], ["O", 0.6624, 0.7407, 0.8234], ["Zr", 0.8958, 0.3247, 0.5465], ["O", 0.4996, 0.2425, 0.8518], ["O", 0.9681, 0.3002, 0.8573], ["Zr", 0.8994, 0.39, 0.909], ["O", 0.962, 0.9891, 0.7747], ["O", 0.1033, 0.6307, 0.4563], ["Zr", 0.5429, 0.2162, 0.6913], ["O", 0.2873, 0.3177, 0.8102], ["O", 0.3735, 0.3891, 0.9825], ["O", 0.6936, 0.5144, 0.6697], ["O", 0.5935, 0.3175, 0.5656], ["O", 0.9147, 0.2271, 0.6672], ["O", 0.8036, 0.83, 0.7436], ["O", 0.2982, 0.9849, 0.5799], ["Zr", 0.2852, 0.2281, 0.7527], ["O", 0.7604, 0.7395, 0.911], ["O", 0.4625, 0.1479, 0.557], ["O", 0.531, 0.2334, 0.9495], ["Zr", 0.5049, 0.797, 0.7084], ["Zr", 0.5364, 0.5074, 0.7125], ["O", 0.1675, 0.5833, 0.8364], ["Zr", 0.3372, 0.163, 0.8594], ["O", 0.8892, 0.8654, 0.4775], ["Zr", 0.6356, 0.1536, 0.5903], ["O", 0.9264, 0.5049, 0.6818], ["O", 0.9877, 0.2702, 0.9487], ["N", 0.7291, 0.6847, 0.5064], ["Zr", 0.2737, 0.3492, 0.6515], ["O", 0.8206, 0.9374, 0.8484], ["Zr", 0.2622, 0.6934, 0.6828], ["N", 0.9249, 0.9999, 0.6903], ["O", 0.8568, 0.8858, 0.9821], ["O", 0.6389, 0.0535, 0.8225], ["O", 0.2564, 0.5718, 0.9483], ["O", 0.8622, 0.7981, 0.5839], ["O", 0.1946, 0.3538, 0.7129], ["O", 0.2157, 0.7366, 0.6164], ["Zr", 0.7414, 0.957, 0.6934], ["O", 0.1996, 0.6015, 0.7389], ["O", 0.7879, 0.4637, 0.9546], ["O", 0.0256, 0.2146, 0.5768], ["Zr", 0.8541, 0.3863, 0.8005], ["Zr", 0.1475, 0.4071, 0.8496], ["Zr", 0.63, 0.2097, 0.79], ["Zr", 0.8966, 0.8563, 0.908], ["N", 0.9602, 0.4851, 0.5161], ["O", 0.6419, 0.3438, 0.7242], ["O", 0.9352, 0.3292, 0.7363], ["O", 0.0499, 0.9774, 0.6035], ["O", 0.3044, 0.9274, 0.9752], ["N", 0.2753, 0.7608, 0.8805], ["Zr", 0.7057, 0.8921, 0.799], ["Zr", 0.1992, 0.5891, 0.5828], ["O", 0.6164, 0.1218, 0.4703], ["O", 0.1255, 0.1331, 0.7493], ["N", 0.0298, 0.7617, 0.947], ["O", 0.0509, 0.0909, 0.8457], ["O", 0.5088, 0.8006, 0.5639], ["O", 0.2334, 0.0275, 0.8937], ["Zr", 0.6889, 0.8361, 0.5962], ["O", 0.697, 0.1202, 0.717], ["O", 0.9367, 0.0369, 0.9128], ["O", 0.62, 0.612, 0.9829], ["O", 0.6709, 0.2783, 0.6441], ["Zr", 0.0223, 0.7999, 0.6234], ["Zr", 0.8051, 0.3666, 0.6882], ["Zr", 0.1313, 0.0041, 0.7997], ["O", 0.3608, 0.7612, 0.745], ["O", 0.4348, 0.6326, 0.6783], ["Zr", 0.6063, 0.1378, 0.9054], ["O", 0.4377, 0.9408, 0.4829], ["O", 0.5153, 0.0872, 0.6411], ["O", 0.8015, 0.5008, 0.7533], ["Zr", 0.1068, 0.6747, 0.8959], ["O", 0.9699, 0.6611, 0.7433], ["O", 0.0675, 0.0312, 0.5068], ["Zr", 0.0902, 0.1294, 0.9146], ["Zr", 0.9172, 0.0964, 0.6236], ["O", 0.4505, 0.3765, 0.6658], ["O", 0.3335, 0.447, 0.8756], ["O", 0.2777, 0.4104, 0.585], ["Zr", 0.4666, 0.4347, 0.8273], ["O", 0.2017, 0.2565, 0.8877], ["O", 0.6878, 0.0286, 0.9512], ["O", 0.6292, 0.9852, 0.5606], ["O", 0.4056, 0.6171, 0.8257], ["O", 0.6208, 0.6616, 0.7299], ["Zr", 0.2626, 0.69, 0.7947], ["O", 0.4604, 0.0316, 0.8903], ["N", 0.3998, 0.3706, 0.4826], ["N", 0.8154, 0.4451, 0.5854], ["Zr", 0.0513, 0.4903, 0.7312], ["N", 0.6764, 0.6409, 0.5872], ["O", 0.1154, 0.8115, 0.6841], ["O", 0.4736, 0.2036, 0.755], ["O", 0.0483, 0.4901, 0.9017]]}, "definitions": "The barrier for holes is the channel's valence edge less the insulator's, and that for electrons is the insulator's conduction edge less the channel's. By our own rule, the glass's valence edge passes over one filled level for every 20 anions, which in oxides usually puts it 0.2 to 0.7 eV under the highest, and with nitrogen can put it further. Its conduction edge passes over up to as many empty levels that are spread over fewer than ten atoms.", "run_times": ["r²SCAN and HSE06 on the channel's crystal in our DFT code (8 atoms): 227 s on 16 vCPUs (AMD EPYC).", "melt, quench and vibrations of the glass with PET-MAD, 6 runs (99 atoms): 1,173 to 2,043 s each on 4 vCPUs (AMD EPYC, Intel Xeon).", "r²SCAN relaxation of the glass in our DFT code, 6 runs (99 atoms): 108 to 392 s each on 16 vCPUs (AMD EPYC).", "levels of the glass in our DFT code, once with HSE06 and twice with dielectric-dependent PBE0, 6 runs (99 atoms): 217 to 528 s each on 16 vCPUs (AMD EPYC, Intel Xeon).", "melt and quench of the insulator on the channel with PET-MAD, 10 runs (225 atoms): 585 to 3,110 s each on 16 vCPUs (AMD EPYC, Intel Xeon).", "r²SCAN relaxation of the stack in our DFT code, 10 runs (225 atoms): 145 to 624 s each on 16 vCPUs (AMD EPYC, Intel Xeon)."]}